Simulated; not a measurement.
{"formula": "Rb10Se4S", "space_group": "I4/m", "property": "band gap under pressure", "method": {"name": "r²SCAN+rVV10, from cells of slightly less and more volume with the shape and atoms relaxed, at 0 K", "program": "dft", "known_error": "In our tests of r²SCAN on nine mostly stiff crystals without moments, the gap's dE/d ln V was on average 1.0 eV from the measured one and its dE/dP 7 meV per GPa, though a soft crystal's error per GPa can be many times that."}, "notes": ["The remaining notes are on the crystal's structure and ground state.", "The gap in r²SCAN+rVV10 is typically 20 to 30% too narrow, by our tests."], "structure": {"cell": {"a": 12.529, "c": 7.926}, "sites": [["Rb", "4d", 0, 0.5, 0.25], ["Rb", "16i", 0.0984, 0.1965, 0.2452], ["Se", "8h", 0.2013, 0.3996, 0], ["S", "2a", 0, 0, 0]], "relaxed_in": "r²SCAN+rVV10", "starting_structure": "a calculated one from the Alexandria database"}, "values": {"gap_slope_with_pressure_meV_per_GPa": 105, "gap_slope_with_log_volume_eV": -1.77, "least_direct_gap_slope_with_log_volume_eV": -1.89, "hydrostatic_bulk_modulus_GPa": 16.8}, "ground_state": {"method": "r²SCAN+rVV10", "program": "dft", "energy_above_hull_meV_per_atom": 4, "band_gap_eV": 2.15, "magnetic_order": "none"}, "notes_on_the_results": {"notes": ["With 2% less and more volume (steps of 0.02 in ln V), and the shape and atoms relaxed, the pressure changes by +0.35 and −0.32 GPa, which is a bulk modulus of 16.8 GPa. Each 1% of volume changes a by 0.33% and c by 0.33%.", "The r²SCAN+rVV10 gap changes by +35 meV when squeezed and by −35 meV when stretched, so dE/d ln V is −1.77 eV and dE/dP is 105.0 meV per GPa.", "The least direct gap changes by +38 meV when squeezed and by −38 meV when stretched, so its dE/d ln V is −1.89 eV and its dE/dP is 112.3 meV per GPa."]}, "run_times": {"this_property": ["r²SCAN+rVV10 relaxation in a fixed cell, 5 runs (15 atoms, 81 k-points): from 9 s (1 step) to 41 s (2 steps) on 16 vCPUs (Intel Xeon), summing to 87 s.", "r²SCAN+rVV10 single point with band energies, 3 runs (15 atoms, 3×3×3 k-mesh, bands at 10 k-points): 6 to 11 s each on 16 vCPUs (Intel Xeon), summing to 25 s.", "Together these used 30 vCPU-minutes."]}}